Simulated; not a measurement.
{"formula": "Ba3Bi2InO9", "space_group": "P-3m1", "property": "orbital make-up of the electronic states", "method": {"name": "r²SCAN, with Löwdin's projections of the states", "program": "our DFT code", "known_error": "In our tests on 61 crystals, our DFT code and VASP agreed within 0.05 eV on a centre and 1 point on a share nine times in ten, but another choice of orbitals often changes a share by 10 to 60% of itself, and typically moves a centre by 0.1 eV, or by 0.3 for an early metal's d and 0.7 for a metal's p."}, "notes": ["Our DFT code projects the states on free atoms' orbitals, made orthogonal by Löwdin's method, and our own script averages over energy, so counts and shares are approximate.", "A shell's centre is the mean energy of the middle 80% of its filled states, over all its element's atoms, and its marks are the means around their 10% and 90% points. Its count includes its share of the bonds, so a formally empty shell has one too.", "What a shell has below the lowest energy that is counted, as in the 2s bands of N, O and F, is left out, so its count can be short.", "Energies are from the Fermi level, and states are counted down to −12 eV, or −17 for Ba 5p, Bi 6s and In 5s. A shell may have gaps between its marks, so its centre is a mean and needn't be a level. Weight in a distant band can pull a mark far out, and the centre too.", "Densities of states are of both spins, and are converged to about 5%, except beside narrow peaks and in dips. Those at the Fermi level are averaged over about 0.1 eV, so beside a steep edge they take in its tail.", "The rest of the states lies in shells that aren't named, such as most elements' outer s, or in no orbital, as between the atoms. Most metals' empty p shells aren't projected on, so their neighbours' counts and shares take in part of that weight.", "The empty d shell of Ba is projected on for the shares, and not for the counts.", "The d shell of Ba is wide enough to take in part of the neighbours' states, so its weight at the Fermi level can be too high.", "These states are calculated without spin–orbit coupling, which would split Ba 5p, Bi 6p and In 5p."], "caution": "The crystal's structure or ground state is in some doubt; see the notes after the results.", "values": {"filled_shells": {"Ba 5p": {"electrons_per_atom": 5.9, "centre_eV": -12.35, "lower_mark_eV": -12.5, "upper_mark_eV": -12.1}, "Bi 6s": {"electrons_per_atom": 1.1, "centre_eV": -9.6, "lower_mark_eV": -11.6, "upper_mark_eV": -2.5}, "Bi 6p": {"electrons_per_atom": 1.1, "centre_eV": -5.32, "lower_mark_eV": -7.0, "upper_mark_eV": -3.3}, "In 5s": {"electrons_per_atom": 0.5, "centre_eV": -6.24, "lower_mark_eV": -8.9, "upper_mark_eV": -2.6}, "In 5p": {"electrons_per_atom": 0.7, "centre_eV": -4.43, "lower_mark_eV": -6.7, "upper_mark_eV": -2.7}, "O 2p": {"electrons_per_atom": 5.1, "centre_eV": -3.14, "lower_mark_eV": -5.8, "upper_mark_eV": -2.1}}, "states_at_the_fermi_level_per_eV_per_atom": 0.056, "mean_states_per_eV_per_atom_in_ranges_from_the_fermi_level": {"−1.5 to 0 eV": 0.039, "−0.3 to 0 eV": 0.052, "0 to 0.3 eV": 0.068, "0 to 1.5 eV": 0.092}, "shares_at_the_fermi_level_percent": {"O 2p": 56, "Bi 6s": 27, "Bi 6p": 5, "In 5p": 2, "In 5s": 2, "the rest": 7}, "states_at_the_fermi_level_per_eV_per_atom_of_its_element": {"Ba 5d": 0.001, "Bi 6s": 0.12, "Bi 6p": 0.019, "In 5s": 0.018, "In 5p": 0.019, "O 2p": 0.053}}, "structure": {"cell": {"a": 6.048, "c": 7.417}, "sites": [["Ba", "1a", 0, 0, 0], ["Ba", "2d", "1/3", "2/3", 0.338], ["Bi", "2d", "1/3", "2/3", 0.8274], ["In", "1b", 0, 0, 0.5], ["O", "3e", 0.5, 0, 0], ["O", "6i", 0.1667, 0.8333, 0.6678]], "relaxed_in": "r²SCAN", "starting_structure": "a calculated one from the Alexandria database"}, "ground_state": {"method": "r²SCAN", "program": "our DFT code", "energy_above_hull_meV_per_atom": 0, "magnetic_order": "none"}, "notes_on_the_results": {"notes": ["Within 1.5 eV of the Fermi level the density of states, per eV and atom and averaged over about 0.1 eV, is highest (0.26) at +1.40 eV. Within 1.5 eV of the Fermi level it is lowest (0.021) at the lower end of that range.", "The remaining notes are on the crystal's structure and ground state.", "By the formula's charges, its Bi has a partly filled s shell, so in the real crystal those ions may split into two valences and open a gap. In our tests BaBiO₃, SrBiO₃ and BiO₂ were metals with one Bi site, but had gaps in lower forms with two."]}, "run_times": {"this_property": ["Our DFT code, r²SCAN single point with density of states, 2 runs (15 atoms, 245 k-points, 1,521-point k-mesh for the density of states): 24 to 25 s each on 16 vCPUs (AMD EPYC).", "Of these, the runs added for the analysis of the shells (methods run: r²SCAN) used 6.7 vCPU-minutes.", "Of these, the runs added for the analysis of the Fermi level (methods run: r²SCAN) used 6.4 vCPU-minutes.", "A calculation may also rest on runs that weren't added for it."]}}